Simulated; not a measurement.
{"material": "amorphous Sb₄₅Ge₆Se₄₉", "nominal_atomic_percent": {"Ge": 6.0, "Sb": 45.0, "Se": 49.0}, "how_its_cells_were_made": "A learned potential (a NEP) cooled 6 melts of about 100 atoms (starting temperature 1200 K) at 0.7 K/ps, under 0.3 GPa, and another, PET-MAD, annealed them. VASP, in r²SCAN+rVV10 without spin, then relaxed each glass's atoms and volume at 0 K. The melts were cooled under a load, which was chosen to bring six trial glasses near their measured densities. So fast a quench leaves more disorder than a real glass has, and the composition may really crystallise or unmix.", "cell": "Number 5 of 6. One cell's values scatter about the glass's.", "atoms_in_the_cell": {"Ge": 6, "Sb": 44, "Se": 48}, "structure": {"method": "A learned potential's quench, last relaxed in r²SCAN+rVV10 by our DFT code.", "cubic_cell_side_angstrom": 14.345, "positions_angstrom": {"Ge": [[8.85, 9.97, 8.12], [9.16, 2.97, 3.49], [4.18, 11.39, 13.43], [6.46, 1.02, 9.35], [7.12, 6.77, 10.25], [11.26, 3.72, 8.75]], "Sb": [[5.63, 4.1, 4.06], [8.48, 13.91, 3.59], [8.75, 5.49, 4.29], [2.93, 8.29, 12.94], [9.17, 8.45, 10.42], [1.06, 2.04, 11.75], [3.64, 6.03, 1.24], [7.6, 8.52, 14.11], [2.31, 7.08, 4.99], [12.1, 1.03, 5.43], [13.51, 4.19, 6.09], [0.8, 9.61, 0.14], [0.17, 11.12, 9.23], [4.23, 0.62, 11.76], [3.9, 4.64, 10.26], [11.26, 1.6, 13.91], [11.81, 12.08, 8.76], [8.58, 9.93, 4.03], [2.81, 11.74, 6.54], [4.8, 12.36, 2.75], [13.54, 12.06, 2.87], [5.45, 8.37, 6.99], [11.07, 6.89, 7.04], [12.91, 7.27, 12.05], [1.57, 5.68, 8.9], [8.92, 12.18, 5.91], [5.74, 10.24, 4.5], [12.89, 4.78, 3.26], [13.88, 3.62, 9.82], [9.62, 2.37, 10.56], [6.5, 6.1, 12.76], [1.6, 1.3, 6.73], [5.36, 4.53, 7.8], [6.06, 12.35, 6.48], [14.27, 4.38, 0.16], [5.79, 3.84, 1.15], [9.92, 5.55, 0.48], [8.18, 13.73, 12.95], [8.28, 12.17, 10.52], [9.75, 11.74, 14.31], [0.24, 12.98, 12.77], [4.91, 6.91, 3.67], [13.63, 9.69, 4.47], [3.23, 2.54, 3.48]], "Se": [[7.72, 6.19, 1.8], [2.31, 12.62, 0.04], [7.92, 11.51, 1.85], [13.69, 7.45, 0.21], [4.02, 1.83, 1.17], [2.92, 2.11, 9.85], [11.02, 6.06, 9.54], [2.55, 12.54, 4.1], [5.8, 10.5, 8.39], [5.74, 13.29, 13.76], [1.24, 8.53, 3.14], [8.23, 2.19, 1.53], [1.89, 3.92, 6.41], [1.9, 4.69, 2.64], [2.04, 4.12, 12.97], [10.46, 4.36, 6.35], [11.06, 6.6, 3.58], [13.72, 10.56, 12.49], [0.26, 12.33, 6.88], [5.17, 13.41, 9.86], [1.22, 13.22, 10.41], [11.64, 13.03, 4.45], [3.56, 10.39, 11.41], [13.88, 1.39, 8.28], [7.69, 4.82, 8.93], [6.37, 2.14, 11.46], [12.0, 10.02, 2.44], [10.17, 8.0, 14.02], [0.92, 7.51, 10.85], [2.53, 9.06, 6.81], [4.89, 7.39, 9.55], [5.91, 14.34, 4.02], [7.32, 9.89, 11.73], [13.78, 1.76, 0.25], [11.39, 9.8, 7.54], [12.54, 4.7, 12.47], [8.83, 1.54, 5.37], [11.49, 13.57, 0.64], [0.21, 1.15, 4.49], [4.56, 9.58, 0.54], [5.55, 1.96, 7.37], [11.57, 2.51, 3.07], [8.77, 0.48, 8.9], [8.16, 8.16, 6.58], [11.69, 0.97, 11.39], [10.77, 11.5, 11.09], [13.68, 6.69, 6.67], [8.69, 4.74, 12.7]]}}, "density": {"method": "The volume that VASP's r²SCAN+rVV10 gave after the learned potential's quench.", "known_error": "It was about 4% under the measured density in 32 chalcogenide glasses and films.", "g_per_cm3": 5.39}, "thermal_conductivity": {"method": "Calculated by the harmonic theory of Allen and Feldman, in r²SCAN+rVV10 without spin, by our plane-wave PAW DFT code. That relaxed the cell's atoms again at its volume, to 0.003 eV/Å, and found its force constants by perturbation theory, at 300 eV and Γ. They were interpolated to 4×4×4 wavevectors. The long-ranged forces of the Born charges are left out in this cell, where the filled and empty levels at that k-point, which may be a defect's, lie within 0.5 eV, and the levels there are smeared by 0.05 eV. A mode's diffusivity sums its couplings to the others by the heat flux, and we gave that sum's delta function a Gaussian's standard deviation of 0.34 meV, which is four spacings of the lower half of the modes. The modes have Bose–Einstein statistics, and the structure is frozen at every temperature. Anharmonicity, the long free paths of sound waves, any electrons' heat and a film's interfaces are left out.", "known_error": "It usually reads low, and it failed its check on changes. For about 35 chalcogenide glasses and films at room temperature, it gave a median of about 0.75 of the measured value, and 0.6 to 1.15 for eight in ten. Most bulk selenides read about 0.7, as did Ge₂Sb₂Te₅, the best-measured film, while one laboratory's films and two Te-rich glasses mostly read high. It followed the changes among bulk Ge–Ga–Se glasses, but among like tellurides it did worse than assuming none. Other temperatures are unchecked, and many such glasses soften or crystallise below 600 K.", "at_300_k_w_per_m_k": 0.162, "along_x_y_and_z_at_300_k_w_per_m_k": [0.184, 0.156, 0.148], "by_temperature_w_per_m_k": {"100 K": 0.149, "150 K": 0.157, "200 K": 0.16, "250 K": 0.161, "300 K": 0.162, "400 K": 0.163, "500 K": 0.164, "600 K": 0.164}}, "run_times": ["r²SCAN+rVV10 relaxation, perturbation theory and Allen–Feldman sums in our DFT code (98 atoms): 927 s on 16 vCPUs (AMD EPYC)."]}